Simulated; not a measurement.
{"material": "amorphous Zr₅₄Hf₂₇Ti₁₉ oxide", "nominal_atomic_percent": {"Hf": 9.0, "O": 66.67, "Ti": 6.33, "Zr": 18.0}, "how_its_cells_were_made": "The learned potential PET-MAD-S 1.6 cooled 6 melts of about 100 atoms (starting temperature 4200 to 4500 K) at 92 to 98 K/ps, with its pressure corrected to DFT's, to 45% of their starting temperature, and then to 300 K in a few ps. VASP, in r²SCAN+rVV10 without spin, then relaxed each glass's atoms and volume at 0 K. Springs kept the hot anions from pairing. So fast a quench leaves more disorder than a real glass has, and the composition may really crystallise or unmix.", "cell": "Number 3 of 6. One cell's values scatter about the glass's.", "atoms_in_the_cell": {"Hf": 9, "O": 66, "Ti": 6, "Zr": 18}, "structure": {"method": "A learned potential's quench, last relaxed in r²SCAN+rVV10 by our DFT code.", "cubic_cell_side_angstrom": 10.793, "positions_angstrom": {"Hf": [[6.27, 8.12, 3.02], [9.43, 6.65, 8.62], [8.1, 1.5, 6.67], [1.98, 0.0, 10.69], [3.59, 9.22, 7.7], [0.92, 6.25, 0.19], [2.06, 3.11, 4.78], [7.32, 8.93, 8.43], [5.09, 5.28, 3.95]], "O": [[4.08, 0.52, 0.81], [3.15, 9.6, 9.6], [7.85, 7.25, 7.32], [2.69, 6.99, 0.54], [2.41, 9.08, 4.04], [9.83, 8.67, 7.6], [9.19, 0.64, 4.96], [5.68, 5.0, 8.01], [10.06, 2.37, 2.66], [8.47, 2.24, 8.64], [7.02, 1.84, 2.86], [10.68, 7.82, 1.14], [5.56, 8.69, 7.01], [0.66, 7.24, 9.06], [6.38, 2.67, 7.35], [2.2, 3.35, 2.76], [6.46, 6.17, 2.8], [4.2, 1.23, 3.23], [8.61, 4.91, 7.96], [0.35, 4.3, 4.63], [1.24, 6.81, 3.68], [8.33, 7.74, 9.91], [3.9, 2.43, 8.28], [8.61, 4.96, 2.15], [1.45, 4.29, 10.52], [1.27, 1.29, 9.19], [8.72, 5.72, 5.27], [6.16, 1.58, 10.02], [7.72, 10.64, 1.42], [6.36, 3.84, 4.8], [2.72, 7.65, 6.46], [3.27, 5.37, 5.08], [1.86, 1.76, 0.89], [4.19, 3.54, 10.72], [5.74, 6.13, 5.7], [0.01, 10.27, 10.58], [8.75, 3.25, 5.99], [1.3, 3.11, 6.68], [1.43, 1.21, 4.7], [2.77, 4.95, 8.02], [9.58, 7.48, 3.61], [0.44, 5.19, 1.85], [1.58, 9.78, 7.26], [7.36, 8.72, 4.73], [4.28, 7.2, 3.49], [5.15, 9.62, 4.13], [10.76, 9.01, 5.18], [10.66, 6.46, 6.72], [5.73, 6.43, 0.16], [7.5, 10.32, 7.0], [10.01, 0.83, 7.33], [4.88, 3.66, 2.77], [8.36, 10.3, 9.68], [10.71, 3.89, 8.53], [9.95, 10.06, 2.46], [5.81, 9.27, 9.71], [9.6, 5.56, 10.36], [1.96, 9.76, 1.68], [6.31, 1.09, 5.39], [3.99, 2.73, 5.42], [4.07, 7.4, 8.64], [5.06, 9.05, 1.55], [4.38, 0.03, 6.73], [9.92, 2.52, 10.71], [7.73, 8.0, 1.6], [7.34, 4.24, 10.34]], "Ti": [[2.74, 7.23, 4.52], [4.76, 1.86, 6.8], [6.04, 9.92, 5.73], [9.02, 3.75, 9.58], [5.71, 2.29, 3.92], [0.74, 8.07, 7.39]], "Zr": [[7.62, 6.02, 0.81], [9.95, 5.54, 3.43], [0.53, 3.22, 1.39], [8.84, 0.92, 3.0], [9.12, 9.22, 0.63], [6.08, 10.77, 0.24], [10.36, 4.33, 6.53], [3.68, 10.14, 2.75], [4.11, 6.0, 7.15], [5.65, 3.42, 9.42], [7.13, 4.82, 6.45], [1.93, 3.31, 8.75], [9.01, 7.79, 5.55], [10.0, 0.92, 9.35], [4.36, 7.74, 10.62], [0.33, 0.09, 5.84], [3.67, 2.52, 1.55], [0.56, 8.68, 2.97]]}}, "density": {"method": "The volume that VASP's r²SCAN+rVV10 gave after the learned potential's quench.", "known_error": "It was 4% from the measured density (root mean square) in 45 oxide glasses and dense films.", "g_per_cm3": 6.06}, "thermal_conductivity": {"method": "Calculated by the harmonic theory of Allen and Feldman, in r²SCAN+rVV10 without spin, by our plane-wave PAW DFT code. That relaxed the cell's atoms again at its volume, to 0.003 eV/Å, and found its force constants by perturbation theory, at 500 eV and Γ. They were interpolated to 4×4×4 wavevectors, with the long-ranged forces of the Born charges. A mode's diffusivity sums its couplings to the others by the heat flux, and we gave that sum's delta function a Gaussian's standard deviation of 1.2 meV, which is four spacings of the lower half of the modes. The modes have Bose–Einstein statistics, and the structure is frozen at every temperature. Anharmonicity, the long free paths of sound waves, any electrons' heat and a film's interfaces are left out.", "known_error": "It usually reads low, and it failed its check on films. For about 55 bulk oxide glasses at room temperature, it gave a median 0.8 of the measured value, and 0.65 to 1.1 for eight in ten. About a quarter of those were measured as diffusivities, which we multiplied by our own heat capacities. For 19 oxide and nitride films the median was 0.8 too, but that range was 0.5 to 1.6, and it predicted the changes between one laboratory's films no better than assuming none. In–Zn and In–Ga–Zn oxides read 0.45 to 0.75, and no oxide of Hf or Zr could be checked. Other temperatures are nearly unchecked, and the cold values can be much lower still, as Si₃N₄'s was at 100 K.", "at_300_k_w_per_m_k": 0.896, "along_x_y_and_z_at_300_k_w_per_m_k": [0.926, 0.872, 0.89], "by_temperature_w_per_m_k": {"100 K": 0.429, "150 K": 0.601, "200 K": 0.731, "250 K": 0.826, "300 K": 0.896, "400 K": 0.984, "500 K": 1.03, "600 K": 1.07}}, "dielectric_response": {"method": "Perturbation theory in r²SCAN+rVV10 by our DFT code, on a shifted 2×2×2 mesh, with the ions' part from the harmonic modes at Γ. One soft mode can dominate that part in a cell.", "known_error": "These weren't themselves checked against measurements. In 356 oxide cells both constants were a median 2% above those of a method in VASP, whose static constant erred by about 25% against measured oxides. That one was 1.6 to 1.8 times too high for five of nine films with much La or Zr, and only 0.4 to 0.6 of the four highest measured constants, those of Nb₂O₅, SrTa₂O₆, LaLuO₃ and a bismuth borate.", "electronic_dielectric_constant": 4.55, "static_dielectric_constant": 20.8, "mean_born_charges_e": {"Hf": 5.07, "O": -2.54, "Ti": 4.7, "Zr": 5.22}}, "run_times": ["r²SCAN+rVV10 relaxation, perturbation theory with a field and Allen–Feldman sums in our DFT code (99 atoms): 441 s on 16 vCPUs (AMD EPYC)."]}